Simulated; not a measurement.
{"formula": "PtSi", "space_group": "Pnma", "property": "surface energy and work function", "of": {"face": "(0 0 1)", "termination": "Si, with Pt at 0.66 Å beneath it as cut"}, "method": {"name": "r²SCAN on a slab", "program": "dft", "known_error": "In our r²SCAN tests, work functions were 0.2 eV too low on average and up to 0.7 (37 faces of 16 crystals), and five elements' mean surface energies within 21% of measurement; compounds' are untested."}, "notes": ["The surface stress is rough: in our test on one face of a metal, it went from 0.8 to 1.9 N/m with the mesh and the thickness.", "The cut breaks 19.7 Pt–Si (2.42 to 2.53 Å) and 9.9 Pt–Pt (2.93 Å) bonds per nm², for the two new faces together.", "The slab is bare and stoichiometric. A learned potential (PET-OMat) chose its cut and starting positions, from which r²SCAN relaxed it, with its middle held. A reconstruction may have been missed, and no other thickness was tried.", "The values leave out spin–orbit coupling."], "values": {"surface_energy_J_per_m2": 1.59, "work_function_eV": 4.86, "tensile_surface_stress_averaged_over_directions_N_per_m": 2.0, "outer_atoms_move_out_from_slab_middle_A": {"Si": 0.01}}, "measured": ["Measured on PtSi (Pnma): work function 5.4 eV (300 K).", "Measured on PtSi (Pnma): work function 4.97 eV."], "structure": {"cell": {"a": 5.614, "b": 3.609, "c": 5.955}, "sites": [["Pt", "4c", 0.0065, 0.25, 0.194], ["Si", "4c", 0.3219, 0.25, 0.9176]], "relaxed_in": "r²SCAN", "starting_structure": "a measured one from the Crystallography Open Database", "slab": {"atoms": 24, "thickness_A": 17.9, "surface_cell": {"a": 3.61, "b": 5.61, "gamma": 90.0}}}, "ground_state": {"method": "r²SCAN", "program": "dft", "energy_above_hull_meV_per_atom": 0, "magnetic_order": "none"}, "run_times": {"this_property": ["The learned potential PET-OMat, first guess at the structure, which DFT may not use (8 atoms): 10 s on 4 vCPUs (Intel Xeon).", "The learned potential PET-OMat, screening and relaxations of candidate slabs, 3 runs (at most 112 atoms): from 29 s (1 face) to 2.4 min (13 faces) on 16 vCPUs, summing to 3.7 min.", "r²SCAN relaxation in a fixed cell, 3 runs (cell with vacuum): from 2.4 min (24 atoms, 70 k-points, 6 steps) to 4.9 min (24 atoms, 70 k-points, 7 steps) on 16 vCPUs, summing to 10 min.", "r²SCAN single point, 5 runs: from 6 s (8 atoms, 1,650 k-points) to 57 s (32 atoms, 80 k-points, cell with vacuum) on 16 vCPUs, summing to 2.6 min.", "r²SCAN single point (8 atoms, 1,680 k-points): 1.9 min on 4 vCPUs (Intel Xeon Platinum 8259CL).", "Together these used 4.6 vCPU-hours.", "These runs were for 3 cuts of its faces together."]}}